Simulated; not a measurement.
{"formula": "Sc3Mg2In", "space_group": "P-3m1", "property": "dilute substitutional solute", "of": {"solute": "Si"}, "method": {"name": "r²SCAN supercell, relaxed in a fixed cell and corrected for its strain", "program": "dft", "known_error": "In pure non-magnetic metals, plain r²SCAN missed 22 measured heats of solution by 0.13 eV on average and up to 0.5, 32 changes of volume by 0.6 Å³ and up to 3.8, with transition metals' the worst, and 18 bindings with a vacancy by 0.07 eV and up to 0.2, and all three heats at saturation were 0.3 to 0.7 eV too high; no compound was checked; no magnet was checked in this functional."}, "notes": ["One atom of Si took the place of one of Mg or In or Sc in an antiferromagnetic supercell of 48 atoms that repeats every 10.0 Å, and the atoms were relaxed in the fixed cell. Each of four unlike sites was calculated.", "An element's sites are numbered in the order in which the structure lists them."], "caution": "The crystal's structure or ground state is in some doubt; see the notes after the results.", "structure": {"cell": {"a": 5.041, "c": 6.185}, "sites": [["Sc", "1a", 0, 0, 0], ["Sc", "2d", "1/3", "2/3", 0.3343], ["Mg", "2d", "1/3", "2/3", 0.8443], ["In", "1b", 0, 0, 0.5]], "relaxed_in": "r²SCAN", "starting_structure": "a guess, made by putting other elements into another crystal's structure, and relaxing or resizing it with learned potentials"}, "values": {"replaces": "Mg", "heat_of_solution_from_its_element_eV": -1.26, "chemical_potential_of_the_replaced_atom_for_that_heat_from_its_element_eV": -0.01, "heat_of_solution_at_saturation_eV": 0.74, "change_of_volume_Å3_per_solute_atom": -13.7}, "ground_state": {"method": "r²SCAN", "program": "dft", "energy_above_hull_meV_per_atom": 6, "magnetic_order": "antiferromagnetic", "kind_of_order_is_decided_in_this_method": false}, "notes_on_the_results": {"notes": ["Its heat of solution on Mg is −1.26 eV, counted from Si (space group Fd-3m), so dissolving it gives off heat. That is for the growth of the host that favours the solute most, with a chemical potential, counted from the element at 0 K, of −0.01 eV for Mg, in equilibrium with solid Sc₃In from the Materials Project, solid Sc₂In from the Materials Project and solid ScMg₃ from the Materials Project. The heat would be −1.22 eV on In, 0.90 eV on Sc1 and 1.30 eV on Sc2, in the growth that favours each. At saturation the heat on Mg is 0.74 eV, with chemical potentials, counted from the elements at 0 K, of −2.00 eV for Si and −0.01 eV for Mg, in equilibrium with solid Sc₃In from the Materials Project, solid Sc₂In from the Materials Project, solid ScMg₃ from the Materials Project and solid Sc₅Si₃ from the Materials Project. The higher the heat at saturation, the less dissolves.", "With the Si on Mg, relaxing moves the nearest atoms: 8 Sc by between 0.32 Å inwards and 0.03 Å outwards; 3 Mg by 0.08 Å outwards; 2 In by 0.16 Å outwards. The Si ends 0.18 Å off the site, and as nearest neighbours has 8 Sc at 2.88 to 3.01 Å, 3 Mg at 3.44 to 3.53 Å and 2 In at 3.86 Å. By the cell's stress and the host's bulk modulus, each atom of Si would shrink the crystal by 13.7 Å³, or 60% of a mean atom's volume. For the fixed cell's strain, 0.02 eV has been taken off its energy there. For a large misfit, larger cells changed the heats by up to 0.2 eV in our three tests, and may change them by more. The Si itself has next to no moment. The cell has a net moment of 0.15 μB.", "On In the Si would change the volume by −12.6 Å³, and has 8 Sc at 2.94 Å and 6 Mg at 3.65 to 3.71 Å. On Sc1 it would change the volume by −5.8 Å³, ends 0.74 Å off the site, and has 1 In at 2.75 Å, 6 Mg at 2.86 to 3.12 Å and 3 Sc at 3.07 to 3.12 Å. On Sc2 it would change the volume by −8.2 Å³, and has 5 Mg at 2.84 to 3.21 Å, 3 In at 3.03 to 3.20 Å and 6 Sc at 3.27 to 3.92 Å.", "No site between the atoms was calculated. Each cell was relaxed again after the Si had been pushed 0.3 Å off its place, so that no symmetry could hold it. That lowered the cell's energy by 0.04 eV for the lone Si on Mg and 0.07 eV for the lone Si on Sc1, and the results above are for those forms. A lower form may still have been missed. Zero-point motion and the entropy of vibrations are left out.", "The remaining notes are on the crystal's structure and ground state.", "Learned potentials relaxed some other structures of this formula and put them higher, and DFT didn't calculate them, so one may still be lower.", "The magnetic order is undecided, since the lowest states are too close to rank with confidence. DFT often gives a metal weak moments that the real one lacks, so this one's may not be real.", "In its magnetic order, a distortion strains the crystal by up to 1.1%, which is averaged out in the structure that is given."]}, "run_times": {"this_property": ["Choice of a supercell: 2 s on 16 vCPUs (AMD EPYC).", "r²SCAN single point, 9 runs (spin-polarised): from 29 s (12 atoms, 576 k-points) to 20 min (48 atoms, 144 k-points) on 16 vCPUs (Intel Xeon), summing to 91 min.", "r²SCAN relaxation in a fixed cell, 14 runs (48 atoms, 18 k-points, spin-polarised): from 2.2 min to 10 min (both of those: 4 steps) on 16 vCPUs (Intel Xeon), summing to 77 min.", "Together these used 45 vCPU-hours.", "Its runs, timed or not, include those on the perfect crystal, but not any shared ones behind its elements' energies and its competing phases."]}}